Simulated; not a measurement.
{"material": "amorphous SiO₂/largely crystalline HfO₂ with an oxide layer of 75% Pm and 25% Pb", "family": "dipole layers between amorphous silica and largely crystalline hafnia", "design": {"dopant": "Pm", "codopant": "Pb", "share": 25}, "added_cations_1e14_per_cm2": {"Pb": 1.81, "Pm": 5.44}, "method": "Learned potentials made this structure. NEP89 quenched the two films, and PET-MAD relaxed them, and then, with every mass set to 25 u, melted the middle of the stack at 5000 K, held it at 3200 K for 4.5 ps, cooled it to 1400 K in 9 ps and then to 100 K, and relaxed it. r²SCAN in our DFT code at 500 eV (PAW, Γ point, dipole correction) then relaxed it for up to 12 steps, towards 0.12 eV/Å. Atoms tagged 0 stayed where the potentials put them, and those tagged 2 moved as one body. The undoped stacks' and crystalline oxides' values were calculated beforehand in our DFT code, with the same PAW files. A threshold shift is the vacuum step of a blank, which is the same stack with a layer of HfO₂, less this stack's. The learned potential is poor for open 4f shells, so it melted La in place of Pm, and only the DFT relaxation tells the two apart. There Pm is trivalent, with its 4f electrons held in the core, so their levels are left out of the gap.", "check_against_measurements": "This method missed its check: for six elements, differences between mean shifts were 0.32 V off, where 0.25 was allowed and predicting no change gives 0.44. That supports a large change's direction, and not its size. The other quantities are unchecked. No measured shift was compared for Pb. No measured shift was compared for Pm.", "limits": "There is no silicon channel, gate metal or fixed charge, and the layer was put at the interface by hand. The potentials have no explicit long-range electrostatics. PET-MAD's energies favour large dipoles more than r²SCAN's do, so it probably exaggerates differences between layers. The slab's free faces can set its gap. The melt's height is fixed by an assumed volume for each oxide, which the added thickness mostly repeats.", "note": "This is one small glass. Its step scatters from glass to glass by 0.6 to 1.2 V, depending on the layer, so only the mean of many is a prediction. A state's shares are as our DFT code divides it among the atoms, and another division would give other shares.", "caution": "Some of these results are doubtful; see the notes after them.", "zero_of_the_shifts": "The blank only adds HfO₂ to HfO₂, which should shift nothing, yet its vacuum step lies 0.26 ± 0.05 V from that of the stack with no layer, for an unknown cause. So the zero of these shifts is unsure by about that much, and those from the blank were mostly more negative than the measured ones.", "threshold_shift_of_all_cells_V": {"mean": -0.621, "standard_error": 0.069, "cells": 128, "mean_from_the_stack_with_no_layer": -0.356}, "r2SCAN": {"vacuum_step_hafnia_less_silica_eV": -0.944, "slab_gap_eV": 4.047, "highest_filled_state_shares": {"O": 0.93, "Si": 0.01, "Hf": 0.01, "Pm": 0.04, "Pb": 0.02}, "lowest_empty_state_shares": {"O": 0.39, "Si": 0.0, "Hf": 0.6, "Pm": 0.0, "Pb": 0.0}, "threshold_shift_V": -1.059, "largest_force_left_eV_per_angstrom": 0.048, "dopants": {"Pb": {"effective_coordination_number": 3.25, "oxygen_bond_angstrom": 2.33, "share_of_its_oxygens_on_Si": 0.43, "share_of_its_oxygens_on_Hf": 0.43}, "Pm": {"effective_coordination_number": 5.81, "oxygen_bond_angstrom": 2.373, "share_of_its_oxygens_on_Si": 0.4, "share_of_its_oxygens_on_Hf": 0.45}}, "Si_O_Si_bridges": 44, "oxygens_on_one_Si": 8, "O_O_bonds": 0}, "structure_from_the_learned_potentials": {"cell_angstrom": [10.5, 10.5, 30.0], "elements": "O O Si O Si Si Si O O O O Si O O O O O O O Si O Si O Si O Si Si O O Si O Si O O O O O Si O O Si O Si Si O O Si O O O O Si Si O O O Si O Si O O O O O O O O Si O Si Si O Hf O O Hf O Hf O O Hf O Hf O O O O O Hf Hf O O Hf O O O O Hf O O Hf O O O O O O O Hf Hf O O O O Hf O Hf O Hf Hf O O Hf Hf Hf O O Hf O O Hf O Hf O O O O Hf O Hf O O O O Pm O O O Pm Pm O O O O O Pm Pm Pb Pm O O O Pb", "tags": "0111000110110110100101010110110110111100010001011111101100011000100111012211111112222121122112112121121111221221212222211222112122222111221121211111111111111111111", "positions_angstrom": [[1.367, 3.552, 9.133], [0.924, 5.202, 11.301], [6.838, 4.923, 9.655], [4.23, 4.258, 12.105], [2.68, 0.043, 7.338], [1.785, 3.06, 7.637], [7.221, 2.867, 6.022], [4.828, 9.468, 12.944], [8.922, 9.586, 11.182], [1.906, 1.447, 7.57], [6.591, 0.153, 11.689], [3.938, 8.271, 12.38], [5.672, 4.278, 8.725], [7.968, 6.67, 14.553], [4.611, 6.825, 12.671], [3.459, 10.0, 8.684], [2.856, 3.033, 14.02], [0.466, 3.497, 6.712], [2.461, 7.602, 8.664], [1.398, 3.145, 14.89], [6.526, 1.433, 5.621], [7.952, 5.356, 13.645], [8.234, 2.994, 7.374], [7.694, 10.462, 10.503], [9.153, 5.465, 6.644], [5.311, 5.459, 12.128], [9.153, 2.684, 14.002], [6.089, 9.77, 6.855], [8.281, 1.389, 10.119], [5.329, 0.515, 12.752], [8.081, 5.749, 8.962], [10.498, 9.11, 10.953], [10.067, 3.069, 10.808], [5.876, 3.805, 6.235], [2.574, 0.207, 14.015], [10.415, 7.582, 11.48], [5.985, 5.845, 10.702], [1.023, 3.694, 10.694], [10.291, 7.312, 7.957], [7.688, 7.738, 7.432], [4.943, 3.433, 7.546], [8.924, 1.499, 15.044], [8.811, 6.591, 7.765], [9.366, 3.856, 6.492], [3.839, 0.305, 6.19], [3.752, 8.418, 10.798], [5.399, 0.698, 6.587], [2.121, 2.848, 11.498], [8.941, 5.565, 12.345], [6.459, 5.002, 13.157], [2.485, 8.281, 13.118], [10.491, 6.142, 12.26], [8.552, 2.683, 11.027], [5.242, 8.067, 8.645], [7.485, 3.774, 10.564], [8.384, 2.351, 12.606], [3.756, 8.474, 9.216], [8.5, 3.417, 5.102], [6.584, 8.789, 8.022], [4.3, 1.582, 12.045], [0.468, 6.332, 13.77], [1.533, 9.385, 7.042], [3.312, 3.668, 7.335], [7.314, 9.8, 9.071], [5.58, 1.183, 14.178], [0.505, 9.265, 9.434], [5.182, 1.82, 7.777], [1.567, 9.686, 13.366], [4.984, 2.628, 16.812], [3.408, 2.882, 12.459], [1.046, 8.33, 8.22], [0.997, 10.003, 11.846], [8.485, 9.562, 23.363], [4.987, 0.497, 24.89], [5.04, 6.751, 20.674], [1.555, 0.038, 19.585], [8.245, 0.171, 17.596], [3.039, 8.162, 17.472], [8.507, 9.253, 21.227], [3.297, 9.093, 19.368], [10.273, 2.642, 20.706], [10.232, 5.43, 23.082], [1.48, 4.311, 23.367], [3.235, 0.174, 23.079], [3.233, 5.421, 23.072], [8.34, 6.762, 20.625], [10.235, 0.179, 23.071], [8.024, 6.085, 17.598], [1.448, 5.317, 19.561], [6.735, 6.897, 24.464], [1.483, 0.496, 24.892], [1.476, 6.701, 21.072], [5.041, 10.34, 19.327], [1.48, 2.938, 24.842], [0.238, 9.488, 14.244], [7.0, 3.973, 19.106], [4.98, 2.939, 24.845], [8.606, 5.257, 19.292], [3.232, 2.895, 22.885], [10.25, 9.26, 19.239], [6.885, 2.84, 20.741], [8.482, 5.75, 24.898], [6.969, 9.607, 15.154], [1.463, 4.067, 21.232], [1.453, 9.262, 21.194], [10.273, 4.021, 19.175], [10.233, 8.153, 22.885], [6.734, 8.151, 22.881], [6.653, 7.882, 20.863], [10.234, 6.9, 24.47], [4.984, 5.748, 24.887], [5.034, 9.34, 21.234], [10.235, 2.903, 22.884], [8.541, 4.085, 21.218], [3.235, 6.894, 24.46], [3.234, 8.147, 22.876], [10.235, 1.646, 24.465], [6.736, 0.178, 23.074], [6.735, 1.644, 24.469], [3.141, 2.796, 20.724], [8.571, 1.565, 20.934], [8.485, 0.496, 24.891], [1.484, 9.561, 23.363], [3.234, 1.644, 24.47], [10.224, 7.891, 20.692], [4.994, 3.545, 21.166], [8.483, 8.191, 24.837], [3.283, 7.706, 20.802], [4.983, 8.189, 24.834], [8.486, 2.938, 24.839], [4.983, 4.306, 23.366], [6.735, 5.426, 23.075], [8.484, 4.313, 23.369], [1.482, 1.542, 21.007], [6.492, 1.169, 19.64], [3.505, 1.159, 19.58], [1.486, 8.19, 24.836], [4.985, 9.56, 23.363], [6.768, 8.988, 19.201], [8.547, 0.057, 19.55], [1.486, 5.749, 24.893], [1.979, 10.099, 17.509], [6.729, 2.899, 22.888], [2.812, 6.696, 18.884], [8.494, 8.89, 13.846], [1.332, 1.928, 15.934], [10.367, 6.534, 19.04], [4.937, 10.064, 17.363], [10.367, 10.433, 16.488], [10.0, 6.331, 16.182], [8.486, 4.098, 14.563], [10.35, 1.199, 19.134], [4.559, 7.372, 16.569], [2.927, 3.947, 19.108], [9.209, 8.409, 16.128], [6.81, 8.141, 16.861], [6.82, 1.297, 16.163], [2.662, 6.174, 14.721], [3.498, 1.051, 15.938], [1.632, 7.436, 16.306], [0.221, 3.007, 13.758], [1.34, 4.538, 15.694], [4.94, 4.52, 17.907]]}, "structure_after_r2SCAN": {"cell_angstrom": [10.5, 10.5, 30.0], "elements": "O O Si O Si Si Si O O O O Si O O O O O O O Si O Si O Si O Si Si O O Si O Si O O O O O Si O O Si O Si Si O O Si O O O O Si Si O O O Si O Si O O O O O O O O Si O Si Si O Hf O O Hf O Hf O O Hf O Hf O O O O O Hf Hf O O Hf O O O O Hf O O Hf O O O O O O O Hf Hf O O O O Hf O Hf O Hf Hf O O Hf Hf Hf O O Hf O O Hf O Hf O O O O Hf O Hf O O O O Pm O O O Pm Pm O O O O O Pm Pm Pb Pm O O O Pb", "tags": "0111000110110110100101010110110110111100010001011111101100011000100111012211111112222121122112112121121111221221212222211222112122222111221121211111111111111111111", "positions_angstrom": [[1.367, 3.552, 9.133], [1.055, 5.204, 11.322], [6.887, 4.857, 9.655], [4.338, 4.247, 12.116], [2.68, 0.043, 7.338], [1.785, 3.06, 7.637], [7.221, 2.867, 6.022], [4.986, 9.422, 12.786], [8.966, 9.526, 11.216], [1.906, 1.447, 7.57], [6.674, 0.259, 11.6], [4.055, 8.223, 12.352], [5.672, 4.278, 8.725], [8.134, 6.554, 14.612], [4.763, 6.804, 12.674], [3.459, 10.0, 8.684], [3.021, 2.982, 14.007], [0.466, 3.497, 6.712], [2.461, 7.602, 8.664], [1.577, 2.966, 14.884], [6.526, 1.433, 5.621], [8.091, 5.271, 13.658], [8.234, 2.994, 7.374], [7.789, 10.447, 10.487], [9.153, 5.465, 6.644], [5.44, 5.418, 12.162], [9.321, 2.579, 13.993], [6.089, 9.77, 6.855], [8.514, 1.319, 10.096], [5.446, 0.481, 12.701], [8.081, 5.749, 8.962], [10.549, 9.1, 10.96], [10.145, 3.132, 10.876], [5.876, 3.805, 6.235], [2.832, 0.257, 13.836], [10.482, 7.565, 11.479], [6.103, 5.787, 10.734], [1.119, 3.688, 10.713], [10.291, 7.312, 7.957], [7.688, 7.738, 7.432], [4.943, 3.433, 7.546], [9.118, 1.436, 15.088], [8.811, 6.591, 7.765], [9.366, 3.856, 6.492], [3.839, 0.305, 6.19], [3.744, 8.33, 10.785], [5.399, 0.698, 6.587], [2.251, 2.846, 11.468], [9.008, 5.552, 12.31], [6.58, 4.941, 13.2], [2.628, 8.269, 13.135], [10.558, 6.114, 12.229], [8.657, 2.625, 11.026], [5.242, 8.067, 8.645], [7.55, 3.665, 10.506], [8.506, 2.274, 12.608], [3.756, 8.474, 9.216], [8.5, 3.417, 5.102], [6.584, 8.789, 8.022], [4.461, 1.598, 12.009], [0.484, 6.346, 13.754], [1.533, 9.385, 7.042], [3.312, 3.668, 7.335], [7.314, 9.8, 9.071], [5.682, 1.017, 14.182], [0.505, 9.265, 9.434], [5.182, 1.82, 7.777], [1.774, 9.718, 13.319], [5.305, 2.28, 16.696], [3.538, 2.853, 12.442], [1.046, 8.33, 8.22], [1.08, 9.966, 11.834], [8.913, 9.042, 23.12], [5.415, -0.023, 24.647], [5.441, 6.282, 20.409], [1.972, -0.387, 19.375], [8.554, -0.099, 17.458], [3.37, 7.811, 17.237], [8.896, 8.767, 20.988], [3.703, 8.686, 19.12], [10.686, 2.207, 20.455], [10.66, 4.91, 22.838], [1.908, 3.791, 23.124], [3.663, -0.346, 22.835], [3.661, 4.901, 22.829], [8.762, 6.293, 20.416], [10.663, -0.341, 22.827], [8.326, 5.811, 17.473], [1.852, 4.868, 19.28], [7.163, 6.377, 24.22], [1.911, -0.024, 24.648], [1.874, 6.225, 20.805], [5.448, 9.905, 19.094], [1.908, 2.418, 24.598], [0.504, 9.573, 14.282], [7.408, 3.523, 18.861], [5.408, 2.419, 24.602], [8.988, 4.825, 19.055], [3.66, 2.375, 22.642], [10.652, 8.846, 19.033], [7.295, 2.401, 20.514], [8.91, 5.23, 24.654], [7.307, 9.382, 14.938], [1.876, 3.608, 20.97], [1.891, 8.776, 20.949], [10.669, 3.595, 18.93], [10.661, 7.633, 22.641], [7.162, 7.631, 22.637], [7.052, 7.41, 20.6], [10.662, 6.38, 24.226], [5.412, 5.228, 24.643], [5.448, 8.844, 20.989], [10.663, 2.383, 22.64], [8.965, 3.622, 20.973], [3.663, 6.374, 24.216], [3.662, 7.627, 22.633], [10.663, 1.126, 24.222], [7.164, -0.342, 22.83], [7.163, 1.124, 24.225], [3.567, 2.372, 20.478], [9.0, 1.118, 20.714], [8.913, -0.024, 24.648], [1.912, 9.041, 23.119], [3.662, 1.124, 24.226], [10.632, 7.431, 20.442], [5.415, 3.116, 20.948], [8.911, 7.671, 24.593], [3.686, 7.249, 20.536], [5.411, 7.669, 24.591], [8.914, 2.418, 24.595], [5.411, 3.786, 23.123], [7.163, 4.906, 22.832], [8.912, 3.793, 23.125], [1.892, 1.098, 20.765], [6.87, 0.698, 19.543], [3.928, 0.73, 19.377], [1.914, 7.67, 24.592], [5.413, 9.04, 23.119], [7.143, 8.528, 18.925], [8.931, -0.38, 19.362], [1.914, 5.229, 24.649], [2.351, 9.811, 17.273], [7.157, 2.379, 22.644], [3.19, 6.301, 18.617], [8.966, 8.607, 13.86], [1.631, 1.75, 15.928], [10.761, 6.11, 18.742], [5.369, 9.828, 17.11], [10.644, 10.353, 16.455], [10.252, 6.18, 16.17], [8.708, 4.025, 14.517], [10.759, 0.774, 18.882], [4.905, 7.123, 16.32], [3.376, 3.55, 18.874], [9.557, 8.258, 16.033], [7.114, 7.862, 16.592], [7.067, 0.901, 16.022], [2.727, 5.945, 14.498], [3.757, 0.828, 15.862], [1.893, 7.143, 16.164], [0.406, 2.806, 13.744], [1.417, 4.381, 15.644], [5.38, 4.204, 17.678]]}, "notes_on_the_results": {"known_limit": "Where our DFT code holds a lanthanide's 4f shell in the core, it uses pslibrary's PAW files with an added f projector. That projector was set by agreement with VASP, so a repeat in VASP isn't wholly independent. "}, "run_times": ["melt and quench of 2 cells with the learned potential PET-MAD, 64 runs (163 atoms): 2,333 to 4,987 s each on 4 vCPUs (AMD EPYC, Intel Xeon).", "r²SCAN relaxation in our DFT code, 128 runs (163 atoms): 156 to 1,598 s each on 16 vCPUs (AMD EPYC, Intel Xeon).", "HSE06 single point in our DFT code, 4 runs (163 atoms): 1,265 to 1,348 s each on 16 vCPUs (AMD EPYC, Intel Xeon)."]}